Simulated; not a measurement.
{"series": "Films of PtAl (B20) with diffuse faces", "what_changes": "the face and the current's direction", "about": "These values are gathered from the members' own records, and the series may have further members that aren't given here. A pair of members is compared in the methods that have both. The methods disagree on it if two put it in opposite orders, each by more than any stated margin, and it's otherwise too close to tell if one is within that margin. Signs are counted likewise. A percentage is null where the mean size is within the margin. Agreement between methods doesn't show that they're right.", "quantities": [{"quantity": "the resistivity at 10 nm and 295 K, in µΩ cm", "methods_and_checks": ["Plane-wave PAW DFT, on perfect crystals, each at its functional's own 0 K lattice. Each film or square line is a flawless single crystal at 295 K, with the bulk's bands, and with walls that are assumed to scatter every electron diffusely. Grain boundaries, liners, surface states and confinement are left out, so the narrowest widths only show that model's limit. It's solved in the relaxation-time approximation, in which each state takes the transport time of the nearest patch of the Fermi surface in the bulk's full Boltzmann solution for scattering by phonons. A mean is over 192 evenly spread orientations, as for long grains in series. This model passed its lab check on elemental metals' films. With diffuse faces the main method differed from 16 measured rises in resistivity of thin single-crystal films, of 6 elemental metals and nearly all from one laboratory, by 39% on average (12 too low), where our limit for passing is 50%, and gave about half of the one magnet's. It differed from 12 less certain values by a factor of 1.5 on average. An earlier study of this model missed a stricter limit on more films. Lines are unchecked. No compound has a firm check. The indices count a conventional cell whose a, b and c are 4.88, 4.88 and 4.88 Å. Crystals of this chiral structure can have topological surface states that conduct, which this model lacks, so its narrow films and lines may be far too resistive."], "members": [{"member": "(001), with the current along [100]", "r²SCAN": 45.4, "PBEsol": 46.4, "RPBE": 45.5, "r²SCAN with spin–orbit coupling": 49.9}, {"member": "(001), with the current at right angles to [100]", "r²SCAN": 44.6, "PBEsol": 45.6, "RPBE": 44.8, "r²SCAN with spin–orbit coupling": 49.5}, {"member": "(110), with the current along [001]", "r²SCAN": 39.2, "PBEsol": 40.4, "RPBE": 40.1, "r²SCAN with spin–orbit coupling": 47.3}, {"member": "(110), with the current at right angles to [001]", "r²SCAN": 37.0, "PBEsol": 38.1, "RPBE": 37.9, "r²SCAN with spin–orbit coupling": 46.9}, {"member": "(111), with the current along [10-1]", "r²SCAN": 42.1, "PBEsol": 43.1, "RPBE": 42.5, "r²SCAN with spin–orbit coupling": 49.9}, {"member": "(111), with the current at right angles to [10-1]", "r²SCAN": 42.1, "PBEsol": 43.1, "RPBE": 42.5, "r²SCAN with spin–orbit coupling": 49.9}], "agreement": {"margin": 0.4, "all methods": {"on_each_member's_sign": {"agree": 6, "disagree": 0}, "on_each_pair's_order": {"agree": 8, "disagree": 0, "too_close_to_tell": 7}}, "PBEsol against r²SCAN": {"on_each_member's_sign": {"agree": 6, "disagree": 0}, "on_each_pair's_order": {"agree": 14, "disagree": 0, "too_close_to_tell": 1}, "mean_difference": 1.05, "mean_absolute_difference_as_percent_of_the_mean_size": 2.5, "mean_absolute_difference_in_changes_between_members_as_percent_of_their_mean_size": 2.2}, "RPBE against r²SCAN": {"on_each_member's_sign": {"agree": 6, "disagree": 0}, "on_each_pair's_order": {"agree": 14, "disagree": 0, "too_close_to_tell": 1}, "mean_difference": 0.483, "mean_absolute_difference_as_percent_of_the_mean_size": 1.2, "mean_absolute_difference_in_changes_between_members_as_percent_of_their_mean_size": 10.5}, "r²SCAN with spin–orbit coupling against r²SCAN": {"on_each_member's_sign": {"agree": 6, "disagree": 0}, "on_each_pair's_order": {"agree": 8, "disagree": 0, "too_close_to_tell": 7}, "mean_difference": 7.17, "mean_absolute_difference_as_percent_of_the_mean_size": 17.2, "mean_absolute_difference_in_changes_between_members_as_percent_of_their_mean_size": 62.9}}}]}